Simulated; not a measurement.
{"formula": "Sc4PS2", "space_group": "Cmcm", "property": "optical response and colour of a metal", "method": {"name": "r²SCAN", "program": "dft", "known_error": "In our tests on 21 metals, its reflectance near 633 nm missed the measured one by 4 percentage points in the median, but by 19 to 28 in copper, TiN and AuAl₂, and in an earlier test by 38 in VN."}, "notes": ["The spectrum is that of independent particles, without local fields or spin–orbit coupling. The free electrons' damping isn't calculated, but taken as 0.1 eV. The transitions between bands are smeared by 0.1 eV, and their lifetimes, which would smooth peaks and dips, are left out.", "A reflectance is a flat surface's at normal incidence, and the colour is that of its mirror reflection in daylight. They and ε are means over polarisations. The film is free-standing and has that mean ε, and the sunlight is AM1.5G. The sphere is far smaller than the wavelength, and a value for a range is a mean over photon energy.", "The lowest plasmon is taken as the first energy at which ε₁ rises through zero with an ε₂ under 2, or under 5 if that zero is sharp. The strongest peak of energy loss can lie far higher. Over 8 eV ε₁ often grazes zero, so the plasmon can be many eV wide, and another zero could have counted. Its energy hasn't been tested against measurement."], "structure": {"cell": {"a": 3.643, "b": 11.894, "c": 12.075}, "sites": [["Sc", "4a", 0, 0, 0], ["Sc", "4c", 0, 0.4497, 0.25], ["Sc", "8f", 0, 0.2751, 0.6238], ["P", "4c", 0, 0.1064, 0.25], ["S", "8f", 0, 0.3635, 0.0628]], "relaxed_in": "r²SCAN", "starting_structure": "a calculated one from the Alexandria database"}, "values": {"unscreened_plasma_energy_of_free_electrons_eV": 2.26, "least_unscreened_plasma_energy_over_polarisations_eV": 2.11, "polarisation_of_plasmon_and_onset": "along c", "lowest_plasmon_eV": 18.78, "interband_onset_eV": null, "reflectance_percent": {"450 nm": 36, "550 nm": 41, "633 nm": 47, "650 nm": 47}, "permittivity_at_633_nm": {"ε1": -1.1, "ε2": 11}, "interband_ε2": {"0.5 eV": 69, "0.75 eV": 40, "1 eV": 29, "1.25 eV": 20, "1.5 eV": 14, "2 eV": 11, "3 eV": 6.2, "5 eV": 6.1}, "plasmonic_quality_−ε1/ε2_at_633_nm": 0.1, "colour_CIELAB": {"L*": 71, "a*": 1, "b*": 6, "C*": 6}, "sunlight_absorbed_by_an_opaque_piece_percent": 49, "daylight_through_a_10_nm_film_percent": 41, "width_of_hyperbolic_range_eV": 0.0, "absorption_of_a_small_sphere_in_water_um2_per_um3": {"400 to 700 nm": 25, "700 to 1350 nm": 8.5}, "mean_interband_ε2_from_800_to_2500_nm": 31}, "ground_state": {"method": "r²SCAN", "program": "dft", "energy_above_hull_meV_per_atom": 43, "magnetic_order": "none"}, "notes_on_the_results": {"notes": ["The free electrons' plasma energy is 2.26 eV (2.2 along a, 2.1 along b and 2.5 along c). The plasmon is given for light polarised along c, where the crystal conducts best. That polarisation's ε₁ first rises through zero at 0.55 eV, but with an ε₂ of 41 that is too damped to count as a plasmon. The lowest zero that is sharp, or has little loss, is the plasmon at 18.78 eV.", "Up to 8 eV, the mean ε₂ of the transitions between bands has a local peak of 7.4 at 4.2 eV. For light polarised along c, the ε₂ of the transitions between bands is already over 1 at 0.3 eV, the lowest energy that is looked at, so no onset is given. A clear window, in which it stays under 1 just above the plasmon, is looked for only where the plasmon lies under 5 eV.", "At 633 nm, by axis, ε is −0.99 + 8.3i along a, −3.2 + 10i along b and 0.94 + 15i along c. Depending on the polarisation, it reflects 42% along a, 50% along b and 48% along c, a contrast of 8 points.", "Between 0.5 and 5 eV, a small sphere of it in water absorbs with its most prominent peak at 3.00 eV, where its cross-section for each volume is 36 μm² per μm³ and ε is −0.13 + 6.1i for the polarisation that absorbs most. By 5 eV that cross-section has risen further, to 47. The sphere's plasmon needs ε₁ near −3.5 and a small ε₂.", "From 6.81 eV to 8 eV, the highest that is looked at, ε₁ is negative for one polarisation and positive for another, and that is the widest of several such stretches. But to count as hyperbolic it has to be larger in size than ε₂ in both, and no such range is 0.05 eV wide. Within that stretch it comes nearest at 7.18 eV, where ε is −0.78 + 5.3i along a, 0.75 + 5.3i along b and 0.32 + 4.8i along c."]}, "run_times": {"this_property": ["r²SCAN single point with independent-particle optics (14 atoms, 240 k-points, 120-point k-mesh for the optics, 179 bands, k·p interpolation between the k-points): 2.5 min on 4 vCPUs (AMD EPYC)."]}}